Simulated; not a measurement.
{"formula": "HgInAsSe", "space_group": "R3m", "property": "point defect", "of": {"defect": "Se vacancy"}, "method": {"name": "HSE06 supercell at one k-point, with the atoms held where r²SCAN+rVV10 left them after a search in PBEsol, and corrected for its size", "program": "VASP 6.6.1, with our DFT code for the band gap and the permittivities, and pydefect 0.10.1 for the correction", "known_error": "Seven anion vacancies' levels were 0.5 eV from measured ones on average; those tests had no host whose gap r²SCAN closes."}, "notes": ["Charges from +2 to 0 were calculated, in a supercell of 48 atoms whose images lie 11.4 Å apart. There, at one mean-value k-point, away from Γ, VASP relaxed eight defect structures with PBEsol, and then, with r²SCAN+rVV10, the best at each charge that the defect held. A relaxation stops, often at its first step in the second functional, once it is predicted to gain under 4 meV more in the first or 8 meV in the second, and that gain is counted. One that runs out of steps may have up to 50 meV left. The size correction (after Kumagai and Oba) uses a static permittivity of 16.0 to 18.5 by axis, from our DFT code's perturbation theory with r²SCAN. That functional gives this crystal next to no gap, so the permittivity is a rough one, from a coarse k-mesh that avoids the points of high symmetry.", "A shallow level's depth isn't the hybrid's own, since the model takes its mass and permittivity from the study in r²SCAN."], "caution": "Some of these results are doubtful; see the notes after them.", "structure": {"cell": {"a": 4.311, "c": 21.274}, "sites": [["Hg", "3a", 0, 0, 0], ["In", "3a", 0, 0, 0.4926], ["As", "3a", 0, 0, 0.1207], ["Se", "3a", 0, 0, 0.6159]], "relaxed_in": "r²SCAN+rVV10", "starting_structure": "a calculated one, made by putting other elements into a structure from the Materials Project or the Crystallography Open Database and relaxing it with the learned potential PET-OMat"}, "values": {"host_band_gap_eV": 0.2, "stable_charges": [2, 1, 0], "further_charges_may_be_stable": true, "transition_levels": [{"charges": "+2/+1", "above_valence_band_eV": 0.19, "below_conduction_band_eV": 0.01, "kind": "shallow donor"}, {"charges": "+1/0", "above_valence_band_eV": 0.2, "below_conduction_band_eV": 0.0, "kind": "shallow donor"}]}, "ground_state": {"method": "r²SCAN+rVV10", "program": "our DFT code", "energy_above_hull_meV_per_atom": 24, "magnetic_order": "none"}, "notes_on_the_results": {"notes": ["VASP then ran HSE06 on three of the defect's structures and on the perfect cell, with the atoms held. Those are the states that were stable in r²SCAN or might become so, and the hybrid hasn't tested any other charge. The valence-band top is the perfect cell's highest level, moved by r²SCAN's step from its k-point to the true top, and the gap of 0.2 eV is HSE06's by our DFT code. Spin–orbit coupling is left out, and may narrow that gap by up to a few tenths of an eV.", "As the Fermi level rises through the gap, the defect's charge goes from +2 to +1, then 0. (+2/+1) is shallow: no deeper state of its electron was found, and a hydrogen-like model with a calculated band mass of 0.064 free-electron masses binds it by roughly 0.011 eV. (+1/0) is shallow: no deeper state of its electron was found, and a hydrogen-like model with a calculated band mass of 0.064 free-electron masses binds it by under 0.01 eV. No negative state was found to be stable in the gap.", "Counting from the valence-band top, the study from r²SCAN+rVV10's energies, in the same gap, has (+2/+1) shallow, about 0.011 eV from the conduction-band bottom by a hydrogen-like model; (+1/0) shallow, under 0.01 eV from the conduction-band bottom by a hydrogen-like model.", "At a charge of +2, its nearest In (at first 2.62 Å away) moves about 0.5 Å outwards, and its 3 nearest Hg (at first 2.71 Å away) move about 0.5 Å outwards.", "In HSE06 some of the charge is in a band at a charge of +1, so that state is left out.", "No run was made at a negative charge, since the search stops where PBEsol shows no level of the defect's own for more electrons, so such a state isn't ruled out.", "These further numbers aren't settled. A state at a charge of +1 isn't counted, since some of the charge is in a band. If it is counted, then by HSE06's own states, at +2, +1 and 0, (+2/+1) lies 1.08 eV inside the conduction band. The energy of so spread a hole depends on the cell. At its one k-point, the perfect crystal's highest filled level lies 0.18 eV below the valence-band top, and the hole gains up to 0.10 eV by exchange with itself.", "With so narrow a gap in r²SCAN the bands are far from parabolic, so the band mass is rough, and so is a shallow level's depth.", "In r²SCAN+rVV10 the crystal's bands meet or nearly do, so its step to the valence-band top is rough.", "The remaining notes are on the crystal's structure and ground state.", "The ground state's bands, in r²SCAN+rVV10, touch or overlap only slightly, and that functional can close a real gap."]}, "run_times": {"this_property": ["Our DFT code, r²SCAN single point, 2 runs (4 atoms): 4 s (108 k-points) and 31 s (2,048 k-points) on 4 vCPUs (AMD EPYC).", "Our DFT code, r²SCAN single point with band energies, 2 runs (4 atoms, 500 k-points): 13 s (bands at 3 k-points) and 22 s (bands at 213 k-points) on 4 vCPUs (AMD EPYC).", "Our DFT code, r²SCAN single point with band energies (4 atoms, 500 k-points, bands at 663 k-points): 14 s on 16 vCPUs (AMD EPYC).", "Our DFT code, HSE06 single point (4 atoms, 196 k-points): 37 s on 16 vCPUs (AMD EPYC).", "Our DFT code, HSE06 single point with band energies, 2 runs (4 atoms, 196 k-points, bands at 3 k-points): 47 to 57 s each on 16 vCPUs (AMD EPYC).", "Our DFT code, r²SCAN single point with band energies (4 atoms, 196 k-points, bands at 4 k-points): 4 s on 4 vCPUs (AMD EPYC).", "Our DFT code, r²SCAN DFPT permittivity and Born charges with their ground state (4 atoms, 64 k-points): 82 s on 4 vCPUs (AMD EPYC).", "Our DFT code, r²SCAN DFPT Γ-point phonons with their ground state (4 atoms, 64 k-points): 3.2 min on 4 vCPUs (AMD EPYC).", "pydefect, finite-size charge corrections, 8 runs: 2 to 3 s each on 4 vCPUs (AMD EPYC), summing to 17 s.", "Its runs, timed or not, include those on the perfect crystal, and the semilocal search for the defect's structures."]}}